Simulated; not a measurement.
{"material": "WTe₂ on WSeS", "family": "stacked monolayers of transition-metal dichalcogenides", "design": {"first": "WSeS", "second": "WTe2"}, "what": "The band offsets of one monolayer on another. The barrier for an electron is the second sheet's conduction edge less the first's, and for a hole the first's valence edge less the second's. Where a sheet's two faces are of different elements, the one named last faces the other sheet. A polar sheet's free structure may be given either way up. No sheet's stability was tested. Structures are Cartesian, in Å.", "method": "Each free sheet is relaxed in r²SCAN+rVV10 within its structure type, after a rough relaxation in PBEsol. Its band edges against the vacuum are HSE06's, with r²SCAN's shift by spin–orbit coupling. A slightly strained common cell, relaxed in r²SCAN+rVV10, adds the dipole that joining makes. It stands for a twisted or incommensurate stack, on which the spacing and binding depend. The sheets' mixing of states and screening of each other are left out, as are excitons, and an alloy is one ordered cell. All is in VASP, without spin polarisation.", "check_against_measurements": {"summary": "Five measured barriers for electrons, all between dichalcogenides of Mo, W or Pt, were missed by 0.07 eV on average, and the difference between two that share a sheet by 0.13 eV, against 0.29 for predicting no change. Three are differences of excitons' energies that neglect their binding, so are probably too small (Baranowski 2017, Catanzaro 2023, Zhao 2024), one is converted from a valence offset (Li 2021, with Goryca 2019's gaps), and the only one from tunnelling spectra was missed by 0.26 eV (Zhang 2025). No polar sheet, no sheet of Zr, Hf or Pd, and no gap or binding energy was checked.", "properties": {"barrier for electrons": {"bar": "missed, with only five measured junctions and four independent changes, where it asks for six of each (their error in a change was 0.13 eV, against 0.29 for predicting none)", "least_change_taken_as_resolved": "0.3 eV"}}, "failed": {"barrier for holes": "an error in a change of 1.12 eV, against a bar of 0.35 and 1.07 for predicting no change, mostly through three doubtful measurements among nine"}}, "warnings": ["This is the prismatic form of WTe₂. The monolayer that is grown has the distorted 1T′ structure instead, with a far smaller gap (Tang et al., arXiv:1703.03151)."], "first": {"name": "WSeS", "formula": "WSeS", "structure_type": "trigonal prisms, like MoS₂", "edges_against_the_facing_vacuum_eV": {"r2SCAN": {"valence": -5.966, "conduction": -4.127}, "HSE06": {"valence": -6.168, "conduction": -3.981}, "HSE06_with_spin_orbit_shift": {"valence": -5.938, "conduction": -4.034}}, "edges_in_this_cell's_zone": ["K", "K"], "gap_eV": 1.904, "least_direct_gap_eV": 1.904, "vacuum_rise_from_far_to_facing_side_eV": 0.709, "before_relaxing": {"symbols": ["S", "W", "Se"], "cell": [[3.1702, 0.0, 0.0], [-1.5851, 2.745474, 0.0], [0.0, 0.0, 17.387262]], "positions": [[0.0, 1.830316, 7.0], [0.0, 0.0, 8.583144], [0.0, 1.830316, 10.387262]]}, "relaxed": {"symbols": ["S", "W", "Se"], "cell": [[3.237731, 0.0, 0.0], [-1.618866, 2.803957, 0.0], [0.0, 0.0, 17.230382]], "positions": [[-0.0, 1.869305, 7.0], [-0.0, 0.0, 8.529773], [-0.0, 1.869305, 10.230382]]}}, "second": {"name": "WTe2", "formula": "WTe2", "structure_type": "trigonal prisms, like MoS₂", "edges_against_the_facing_vacuum_eV": {"r2SCAN": {"valence": -4.834, "conduction": -3.668}, "HSE06": {"valence": -4.999, "conduction": -3.532}, "HSE06_with_spin_orbit_shift": {"valence": -4.718, "conduction": -3.578}}, "edges_in_this_cell's_zone": ["K", "K"], "gap_eV": 1.139, "least_direct_gap_eV": 1.139, "vacuum_rise_from_far_to_facing_side_eV": -0.0, "before_relaxing": {"symbols": ["Te", "W", "Te"], "cell": [[3.6025, 0.0, 0.0], [-1.80125, 3.119857, 0.0], [0.0, 0.0, 17.598054]], "positions": [[-0.0, 2.079904, 7.0], [0.0, 0.0, 8.799027], [-0.0, 2.079904, 10.598054]]}, "relaxed": {"symbols": ["Te", "W", "Te"], "cell": [[3.541878, 0.0, 0.0], [-1.770939, 3.067357, 0.0], [0.0, 0.0, 17.598324]], "positions": [[-0.0, 2.044904, 7.0], [-0.0, 0.0, 8.799162], [-0.0, 2.044904, 10.598324]]}}, "alignment": "type II, with electrons in WSeS and holes in WTe₂, 0.77 eV apart", "barriers_from_first_into_second_eV": {"electron": 0.369, "hole": -1.134}, "stack": {"principal_strains": [[-0.0175, -0.0175], [0.0184, 0.0184]], "spacing_A": 3.647, "rigid_binding_meV_per_A2": 17.52, "rise_of_second_sheet_by_the_dipole_eV": -0.087, "before_relaxing": {"symbols": ["S", "W", "Se", "S", "W", "Se", "S", "W", "Se", "S", "W", "Se", "S", "W", "Se", "S", "W", "Se", "S", "W", "Se", "S", "W", "Se", "S", "W", "Se", "Te", "W", "Te", "Te", "W", "Te", "Te", "W", "Te", "Te", "W", "Te", "Te", "W", "Te", "Te", "W", "Te", "Te", "W", "Te"], "cell": [[9.543595, 0.0, 0.0], [-4.771798, 8.264996, 0.0], [0.0, 0.0, 24.320706]], "positions": [[0.0, 1.836666, 10.230382], [0.0, 0.0, 8.700609], [0.0, 1.836666, 7.0], [-1.590599, 4.591665, 10.230382], [-1.590599, 2.754999, 8.700609], [-1.590599, 4.591665, 7.0], [-3.181198, 7.346664, 10.230382], [-3.181199, 5.509997, 8.700609], [-3.181198, 7.346664, 7.0], [3.181199, 1.836666, 10.230382], [3.181198, 0.0, 8.700609], [3.181199, 1.836666, 7.0], [1.590599, 4.591665, 10.230382], [1.590599, 2.754999, 8.700609], [1.590599, 4.591665, 7.0], [0.0, 7.346664, 10.230382], [-0.0, 5.509997, 8.700609], [0.0, 7.346664, 7.0], [6.362397, 1.836666, 10.230382], [6.362397, 0.0, 8.700609], [6.362397, 1.836666, 7.0], [4.771798, 4.591665, 10.230382], [4.771798, 2.754999, 8.700609], [4.771798, 4.591665, 7.0], [3.181199, 7.346664, 10.230382], [3.181198, 5.509997, 8.700609], [3.181199, 7.346664, 7.0], [5.081798, 2.924999, 17.320706], [5.763483, 4.892855, 15.521544], [5.081798, 2.924999, 13.722382], [0.991685, 7.647854, 17.320706], [6.445168, 1.350714, 15.521544], [0.991685, 7.647854, 13.722382], [1.673371, 4.105713, 17.320706], [2.355056, 6.073569, 15.521544], [1.673371, 4.105713, 13.722382], [2.355056, 0.563572, 17.320706], [3.036741, 2.531427, 15.521544], [2.355056, 0.563572, 13.722382], [-1.735056, 5.286427, 17.320706], [-1.053371, 7.254282, 15.521544], [-1.735056, 5.286427, 13.722382], [8.490225, 1.744286, 17.320706], [-0.371685, 3.712141, 15.521544], [8.490225, 1.744286, 13.722382], [4.400112, 6.467141, 17.320706], [0.31, 0.17, 15.521544], [4.400112, 6.467141, 13.722382]]}, "relaxed": {"symbols": ["S", "W", "Se", "S", "W", "Se", "S", "W", "Se", "S", "W", "Se", "S", "W", "Se", "S", "W", "Se", "S", "W", "Se", "S", "W", "Se", "S", "W", "Se", "Te", "W", "Te", "Te", "W", "Te", "Te", "W", "Te", "Te", "W", "Te", "Te", "W", "Te", "Te", "W", "Te", "Te", "W", "Te"], "cell": [[9.543595, 0.0, 0.0], [-4.771798, 8.264996, 0.0], [0.0, 0.0, 24.474584]], "positions": [[0.004041, 1.836937, 10.272505], [0.000142, -0.000346, 8.725497], [0.000504, 1.836036, 7.001752], [-1.587981, 4.587106, 10.269335], [-1.589971, 2.752232, 8.723288], [-1.590854, 4.5912, 7.000505], [-3.181626, 7.345666, 10.277409], [6.362634, 5.50915, 8.725295], [-3.181528, 7.346745, 7.002717], [3.183957, 1.840438, 10.278574], [3.179946, 0.001129, 8.725589], [3.180632, 1.836332, 7.002026], [1.589408, 4.596124, 10.267116], [1.592646, 2.75664, 8.722656], [1.590948, 4.592239, 7.0], [-0.005023, 7.34454, 10.273826], [-0.000925, 5.510224, 8.720097], [-0.000628, 7.347084, 7.001287], [6.361652, 1.835668, 10.279977], [6.360351, -0.000462, 8.72538], [6.363403, 1.835499, 7.002278], [4.772567, 4.590167, 10.278619], [4.772693, 2.755285, 8.724234], [4.772235, 4.59306, 7.002199], [3.179069, 7.348117, 10.276684], [3.182506, 5.511273, 8.72412], [3.181292, 7.347183, 7.002481], [5.081634, 2.925225, 17.474124], [5.762718, 4.892749, 15.69859], [5.080984, 2.923766, 13.918453], [0.992057, 7.647565, 17.47413], [6.444001, 1.351446, 15.699899], [0.995265, 7.649898, 13.921872], [1.673309, 4.105745, 17.47415], [2.356067, 6.073406, 15.698449], [1.67441, 4.10129, 13.926637], [2.35442, 0.563328, 17.473516], [3.037918, 2.529913, 15.699719], [2.355544, 0.563917, 13.919636], [-1.735099, 5.286592, 17.474584], [-1.052456, 7.255117, 15.699216], [-1.735848, 5.291002, 13.924472], [8.490415, 1.744376, 17.473688], [-0.372708, 3.712419, 15.698829], [8.484787, 1.744507, 13.921761], [4.399918, 6.46731, 17.473514], [0.308867, 0.169559, 15.696849], [4.401257, 6.465533, 13.919165]]}}, "run_times": ["r²SCAN+rVV10 relaxation of a free sheet in VASP, on 10×10 k-points (3 atoms): 328 s on 16 vCPUs (Intel Xeon).", "r²SCAN and HSE06 bands of a free sheet in VASP, on 18×18 k-points, 2 runs (3 atoms): 364 to 591 s each on 16 vCPUs (AMD EPYC).", "r²SCAN bands of a free sheet with spin–orbit coupling in VASP, on 36×36 k-points, 2 runs (3 atoms): 452 to 524 s each on 16 vCPUs (AMD EPYC).", "r²SCAN+rVV10 relaxation of a free sheet in VASP, on 9×9 k-points (3 atoms): 290 s on 16 vCPUs (Intel Xeon).", "r²SCAN+rVV10 search for the stack's spacing in VASP, on 3×3 k-points (48 atoms): 2,468 s on 16 vCPUs (AMD EPYC).", "r²SCAN+rVV10 relaxation of the stack in VASP, on 3×3 k-points (48 atoms): 2,524 s on 16 vCPUs (AMD EPYC).", "r²SCAN+rVV10 energy and dipole of the stack in VASP, on 3×3 k-points (48 atoms): 1,255 s on 16 vCPUs (AMD EPYC).", "r²SCAN+rVV10 energy and dipole of the stack's lower sheet in VASP, on 3×3 k-points (27 atoms): 561 s on 16 vCPUs (Intel Xeon).", "r²SCAN+rVV10 energy and dipole of the stack's upper sheet in VASP, on 3×3 k-points (21 atoms): 542 s on 16 vCPUs (AMD EPYC)."]}